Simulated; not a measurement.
{"series": "dissociative adsorption, as the crystal changes (reaction: GeH₄(g) → GeH₃* + H*; face: (111)-2×2 with adatoms; cover of the other sites: none; site: an adatom and the nearest rest atom)", "what_changes": "the crystal", "about": "These values are gathered from the members' own records, and the series may have further members that aren't given here. A pair of members is compared in the methods that have both. The methods disagree on it if two put it in opposite orders, each by more than any stated margin, and it's otherwise too close to tell if one is within that margin. Signs are counted likewise. A percentage is null where the mean size is within the margin. Agreement between methods doesn't show that they're right.", "quantities": [{"quantity": "the barrier from the lowest earlier minimum on the surface to the saddle, in eV", "methods_and_checks": ["Plane-wave PAW DFT on slabs in the DFT code, with no zero-point terms. A learned potential proposed the structures, r²SCAN+rVV10 converged them, and any other method is a single point on those. This sort of step missed our check against measurements. Against 3 measured activation energies of hydrides' and HCl's sticking on Si(001) and Ge(001), with zero-point terms added and the lowest of our mechanisms for each, r²SCAN+rVV10 was off by 0.33 eV on average (98% of their mean size), and too low in each. On the same structures the error was 0.26 eV (77%) in HSE06-D3(BJ), 0.21 eV (62%) in rev-vdW-DF2, 0.19 eV (57%) in RPBE. An apparent activation energy of sticking is only a rough measure of the saddle's energy from the gas. RPBE has no dispersion term, so can put a state that dispersion binds, as it does a large adsorbed molecule, far too high. The methods' agreement is therefore also counted without it."], "members": [{"member": "Ge, at an adatom and the nearest rest atom (bare Ge and bare Ge)", "r²SCAN+rVV10": 0.81, "HSE06-D3(BJ)": 0.84, "rev-vdW-DF2": 0.9, "RPBE": 1.0}, {"member": "Si, at an adatom and the nearest rest atom (bare Si and bare Si)", "note": "Its reaction energy is for the product in which GeH₃ goes to the Si rest atom and H to the Si adatom, and its other values are for a path on which GeH₃ goes to the Si adatom and H to the Si rest atom.", "r²SCAN+rVV10": 0.8, "HSE06-D3(BJ)": 0.89, "rev-vdW-DF2": 0.77, "RPBE": 0.71}], "agreement": {"margin": 0.03, "all methods but RPBE": {"on_each_member's_sign": {"agree": 2, "disagree": 0}, "on_each_pair's_order": {"agree": 0, "disagree": 1}}, "all methods": {"on_each_member's_sign": {"agree": 2, "disagree": 0}, "on_each_pair's_order": {"agree": 0, "disagree": 1}}, "HSE06-D3(BJ) against r²SCAN+rVV10": {"on_each_member's_sign": {"agree": 2, "disagree": 0}, "on_each_pair's_order": {"agree": 0, "disagree": 0, "too_close_to_tell": 1}, "mean_difference": 0.06, "mean_absolute_difference_as_percent_of_the_mean_size": 7.5, "mean_absolute_difference_in_changes_between_members_as_percent_of_their_mean_size": null}, "rev-vdW-DF2 against r²SCAN+rVV10": {"on_each_member's_sign": {"agree": 2, "disagree": 0}, "on_each_pair's_order": {"agree": 0, "disagree": 0, "too_close_to_tell": 1}, "mean_difference": 0.03, "mean_absolute_difference_as_percent_of_the_mean_size": 7.5, "mean_absolute_difference_in_changes_between_members_as_percent_of_their_mean_size": null}, "RPBE against r²SCAN+rVV10": {"on_each_member's_sign": {"agree": 2, "disagree": 0}, "on_each_pair's_order": {"agree": 0, "disagree": 0, "too_close_to_tell": 1}, "mean_difference": 0.05, "mean_absolute_difference_as_percent_of_the_mean_size": 17.4, "mean_absolute_difference_in_changes_between_members_as_percent_of_their_mean_size": null}}}, {"quantity": "the largest rise on the whole way from the reactants to the products, any desorption included, in eV", "methods_and_checks": ["Plane-wave PAW DFT on slabs in the DFT code, with no zero-point terms. A learned potential proposed the structures, r²SCAN+rVV10 converged them, and any other method is a single point on those. This sort of step missed our check against measurements. Against 3 measured activation energies of hydrides' and HCl's sticking on Si(001) and Ge(001), with zero-point terms added and the lowest of our mechanisms for each, r²SCAN+rVV10 was off by 0.33 eV on average (98% of their mean size), and too low in each. On the same structures the error was 0.26 eV (77%) in HSE06-D3(BJ), 0.21 eV (62%) in rev-vdW-DF2, 0.19 eV (57%) in RPBE. An apparent activation energy of sticking is only a rough measure of the saddle's energy from the gas. RPBE has no dispersion term, so can put a state that dispersion binds, as it does a large adsorbed molecule, far too high. The methods' agreement is therefore also counted without it."], "members": [{"member": "Ge, at an adatom and the nearest rest atom (bare Ge and bare Ge)", "r²SCAN+rVV10": 0.81, "HSE06-D3(BJ)": 0.84, "rev-vdW-DF2": 0.9, "RPBE": 1.14}, {"member": "Si, at an adatom and the nearest rest atom (bare Si and bare Si)", "note": "Its reaction energy is for the product in which GeH₃ goes to the Si rest atom and H to the Si adatom, and its other values are for a path on which GeH₃ goes to the Si adatom and H to the Si rest atom.", "r²SCAN+rVV10": 0.8, "HSE06-D3(BJ)": 0.89, "rev-vdW-DF2": 0.77, "RPBE": 0.85}], "agreement": {"margin": 0.03, "all methods but RPBE": {"on_each_member's_sign": {"agree": 2, "disagree": 0}, "on_each_pair's_order": {"agree": 0, "disagree": 1}}, "all methods": {"on_each_member's_sign": {"agree": 2, "disagree": 0}, "on_each_pair's_order": {"agree": 0, "disagree": 1}}, "HSE06-D3(BJ) against r²SCAN+rVV10": {"on_each_member's_sign": {"agree": 2, "disagree": 0}, "on_each_pair's_order": {"agree": 0, "disagree": 0, "too_close_to_tell": 1}, "mean_difference": 0.06, "mean_absolute_difference_as_percent_of_the_mean_size": 7.5, "mean_absolute_difference_in_changes_between_members_as_percent_of_their_mean_size": null}, "rev-vdW-DF2 against r²SCAN+rVV10": {"on_each_member's_sign": {"agree": 2, "disagree": 0}, "on_each_pair's_order": {"agree": 0, "disagree": 0, "too_close_to_tell": 1}, "mean_difference": 0.03, "mean_absolute_difference_as_percent_of_the_mean_size": 7.5, "mean_absolute_difference_in_changes_between_members_as_percent_of_their_mean_size": null}, "RPBE against r²SCAN+rVV10": {"on_each_member's_sign": {"agree": 2, "disagree": 0}, "on_each_pair's_order": {"agree": 0, "disagree": 0, "too_close_to_tell": 1}, "mean_difference": 0.19, "mean_absolute_difference_as_percent_of_the_mean_size": 23.6, "mean_absolute_difference_in_changes_between_members_as_percent_of_their_mean_size": null}}}, {"quantity": "the saddle's energy from the gas, in eV", "methods_and_checks": ["Plane-wave PAW DFT on slabs in the DFT code, with no zero-point terms. A learned potential proposed the structures, r²SCAN+rVV10 converged them, and any other method is a single point on those. This sort of step missed our check against measurements. Against 3 measured activation energies of hydrides' and HCl's sticking on Si(001) and Ge(001), with zero-point terms added and the lowest of our mechanisms for each, r²SCAN+rVV10 was off by 0.33 eV on average (98% of their mean size), and too low in each. On the same structures the error was 0.26 eV (77%) in HSE06-D3(BJ), 0.21 eV (62%) in rev-vdW-DF2, 0.19 eV (57%) in RPBE. An apparent activation energy of sticking is only a rough measure of the saddle's energy from the gas. RPBE has no dispersion term, so can put a state that dispersion binds, as it does a large adsorbed molecule, far too high. The methods' agreement is therefore also counted without it."], "members": [{"member": "Ge, at an adatom and the nearest rest atom (bare Ge and bare Ge)", "r²SCAN+rVV10": 0.54, "HSE06-D3(BJ)": 0.45, "rev-vdW-DF2": 0.65, "RPBE": 1.14}, {"member": "Si, at an adatom and the nearest rest atom (bare Si and bare Si)", "note": "Its reaction energy is for the product in which GeH₃ goes to the Si rest atom and H to the Si adatom, and its other values are for a path on which GeH₃ goes to the Si adatom and H to the Si rest atom.", "r²SCAN+rVV10": 0.53, "HSE06-D3(BJ)": 0.5, "rev-vdW-DF2": 0.49, "RPBE": 0.85}], "agreement": {"margin": 0.03, "all methods but RPBE": {"on_each_member's_sign": {"agree": 2, "disagree": 0}, "on_each_pair's_order": {"agree": 0, "disagree": 1}}, "all methods": {"on_each_member's_sign": {"agree": 2, "disagree": 0}, "on_each_pair's_order": {"agree": 0, "disagree": 1}}, "HSE06-D3(BJ) against r²SCAN+rVV10": {"on_each_member's_sign": {"agree": 2, "disagree": 0}, "on_each_pair's_order": {"agree": 0, "disagree": 0, "too_close_to_tell": 1}, "mean_difference": -0.06, "mean_absolute_difference_as_percent_of_the_mean_size": 11.2, "mean_absolute_difference_in_changes_between_members_as_percent_of_their_mean_size": null}, "rev-vdW-DF2 against r²SCAN+rVV10": {"on_each_member's_sign": {"agree": 2, "disagree": 0}, "on_each_pair's_order": {"agree": 0, "disagree": 0, "too_close_to_tell": 1}, "mean_difference": 0.035, "mean_absolute_difference_as_percent_of_the_mean_size": 14.0, "mean_absolute_difference_in_changes_between_members_as_percent_of_their_mean_size": null}, "RPBE against r²SCAN+rVV10": {"on_each_member's_sign": {"agree": 2, "disagree": 0}, "on_each_pair's_order": {"agree": 0, "disagree": 0, "too_close_to_tell": 1}, "mean_difference": 0.46, "mean_absolute_difference_as_percent_of_the_mean_size": 86.0, "mean_absolute_difference_in_changes_between_members_as_percent_of_their_mean_size": null}}}, {"quantity": "the adsorption energy, in eV", "methods_and_checks": ["Plane-wave PAW DFT on slabs in the DFT code, with no zero-point terms. A learned potential proposed the structures, r²SCAN+rVV10 converged them, and any other method is a single point on those. This sort of step missed our check against measurements. Against 3 measured activation energies of hydrides' and HCl's sticking on Si(001) and Ge(001), with zero-point terms added and the lowest of our mechanisms for each, r²SCAN+rVV10 was off by 0.33 eV on average (98% of their mean size), and too low in each. On the same structures the error was 0.26 eV (77%) in HSE06-D3(BJ), 0.21 eV (62%) in rev-vdW-DF2, 0.19 eV (57%) in RPBE. An apparent activation energy of sticking is only a rough measure of the saddle's energy from the gas. RPBE has no dispersion term, so can put a state that dispersion binds, as it does a large adsorbed molecule, far too high. The methods' agreement is therefore also counted without it."], "members": [{"member": "Ge, at an adatom and the nearest rest atom (bare Ge and bare Ge)", "r²SCAN+rVV10": -0.27, "HSE06-D3(BJ)": -0.39, "rev-vdW-DF2": -0.25, "RPBE": 0.14}, {"member": "Si, at an adatom and the nearest rest atom (bare Si and bare Si)", "note": "Its reaction energy is for the product in which GeH₃ goes to the Si rest atom and H to the Si adatom, and its other values are for a path on which GeH₃ goes to the Si adatom and H to the Si rest atom.", "r²SCAN+rVV10": -0.27, "HSE06-D3(BJ)": -0.39, "rev-vdW-DF2": -0.28, "RPBE": 0.14}], "agreement": {"margin": 0.03, "all methods but RPBE": {"on_each_member's_sign": {"agree": 2, "disagree": 0}, "on_each_pair's_order": {"agree": 0, "disagree": 0, "too_close_to_tell": 1}}, "all methods": {"on_each_member's_sign": {"agree": 0, "disagree": 2}, "on_each_pair's_order": {"agree": 0, "disagree": 0, "too_close_to_tell": 1}}, "HSE06-D3(BJ) against r²SCAN+rVV10": {"on_each_member's_sign": {"agree": 2, "disagree": 0}, "on_each_pair's_order": {"agree": 0, "disagree": 0, "too_close_to_tell": 1}, "mean_difference": -0.12, "mean_absolute_difference_as_percent_of_the_mean_size": 44.4, "mean_absolute_difference_in_changes_between_members_as_percent_of_their_mean_size": null}, "rev-vdW-DF2 against r²SCAN+rVV10": {"on_each_member's_sign": {"agree": 2, "disagree": 0}, "on_each_pair's_order": {"agree": 0, "disagree": 0, "too_close_to_tell": 1}, "mean_difference": 0.005, "mean_absolute_difference_as_percent_of_the_mean_size": 5.6, "mean_absolute_difference_in_changes_between_members_as_percent_of_their_mean_size": null}, "RPBE against r²SCAN+rVV10": {"on_each_member's_sign": {"agree": 0, "disagree": 2}, "on_each_pair's_order": {"agree": 0, "disagree": 0, "too_close_to_tell": 1}, "mean_difference": 0.41, "mean_absolute_difference_as_percent_of_the_mean_size": 151.9, "mean_absolute_difference_in_changes_between_members_as_percent_of_their_mean_size": null}}}, {"quantity": "the reaction energy, in eV", "methods_and_checks": ["Plane-wave PAW DFT on slabs in the DFT code, with no zero-point terms. A learned potential proposed the structures, r²SCAN+rVV10 converged them, and any other method is a single point on those. This sort of step missed our check against measurements. Against 3 measured activation energies of hydrides' and HCl's sticking on Si(001) and Ge(001), with zero-point terms added and the lowest of our mechanisms for each, r²SCAN+rVV10 was off by 0.33 eV on average (98% of their mean size), and too low in each. On the same structures the error was 0.26 eV (77%) in HSE06-D3(BJ), 0.21 eV (62%) in rev-vdW-DF2, 0.19 eV (57%) in RPBE. An apparent activation energy of sticking is only a rough measure of the saddle's energy from the gas. RPBE has no dispersion term, so can put a state that dispersion binds, as it does a large adsorbed molecule, far too high. The methods' agreement is therefore also counted without it."], "members": [{"member": "Ge, at an adatom and the nearest rest atom (bare Ge and bare Ge)", "r²SCAN+rVV10": -1.05, "HSE06-D3(BJ)": -1.24, "rev-vdW-DF2": -0.71, "RPBE": -0.36}, {"member": "Si, at an adatom and the nearest rest atom (bare Si and bare Si)", "note": "In RPBE another of its products lies lower. Its reaction energy is for the product in which GeH₃ goes to the Si rest atom and H to the Si adatom, and its other values are for a path on which GeH₃ goes to the Si adatom and H to the Si rest atom.", "r²SCAN+rVV10": -2.06, "HSE06-D3(BJ)": -2.27, "rev-vdW-DF2": -1.84, "RPBE": -1.47}], "agreement": {"margin": 0.03, "all methods but RPBE": {"on_each_member's_sign": {"agree": 2, "disagree": 0}, "on_each_pair's_order": {"agree": 1, "disagree": 0}}, "all methods": {"on_each_member's_sign": {"agree": 2, "disagree": 0}, "on_each_pair's_order": {"agree": 1, "disagree": 0}}, "HSE06-D3(BJ) against r²SCAN+rVV10": {"on_each_member's_sign": {"agree": 2, "disagree": 0}, "on_each_pair's_order": {"agree": 1, "disagree": 0}, "mean_difference": -0.2, "mean_absolute_difference_as_percent_of_the_mean_size": 12.9, "mean_absolute_difference_in_changes_between_members_as_percent_of_their_mean_size": 2.0}, "rev-vdW-DF2 against r²SCAN+rVV10": {"on_each_member's_sign": {"agree": 2, "disagree": 0}, "on_each_pair's_order": {"agree": 1, "disagree": 0}, "mean_difference": 0.28, "mean_absolute_difference_as_percent_of_the_mean_size": 18.0, "mean_absolute_difference_in_changes_between_members_as_percent_of_their_mean_size": 11.9}, "RPBE against r²SCAN+rVV10": {"on_each_member's_sign": {"agree": 2, "disagree": 0}, "on_each_pair's_order": {"agree": 1, "disagree": 0}, "mean_difference": 0.64, "mean_absolute_difference_as_percent_of_the_mean_size": 41.2, "mean_absolute_difference_in_changes_between_members_as_percent_of_their_mean_size": 9.9}}}]}